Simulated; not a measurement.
{"formula": "La3Ag4Au4", "space_group": "Immm", "property": "optical response and colour of a metal", "method": {"name": "r²SCAN", "program": "dft", "known_error": "In our tests on 21 metals, its reflectance near 633 nm missed the measured one by 4 percentage points in the median, but by 19 to 28 in copper, TiN and AuAl₂, and in an earlier test by 38 in VN."}, "notes": ["The spectrum is that of independent particles, without local fields or spin–orbit coupling. The free electrons' damping isn't calculated, but taken as 0.1 eV. The transitions between bands are smeared by 0.1 eV, and their lifetimes, which would smooth peaks and dips, are left out.", "A reflectance is a flat surface's at normal incidence, and the colour is that of its mirror reflection in daylight. They and ε are means over polarisations. The film is free-standing and has that mean ε, and the sunlight is AM1.5G. The sphere is far smaller than the wavelength, and a value for a range is a mean over photon energy.", "r²SCAN puts the filled d bands of Ag and Au too high, so any transitions from them begin too low, in a true metal by some tenths of an eV. r²SCAN misplaces the f levels of La, so the transitions from or to them are unreliable.", "The lowest plasmon is taken as the first energy at which ε₁ rises through zero with an ε₂ under 2, or under 5 if that zero is sharp. The strongest peak of energy loss can lie far higher. Over 8 eV ε₁ often grazes zero, so the plasmon can be many eV wide, and another zero could have counted. Its energy hasn't been tested against measurement."], "values": {"unscreened_plasma_energy_of_free_electrons_eV": 3.82, "least_unscreened_plasma_energy_over_polarisations_eV": 3.36, "polarisation_of_plasmon_and_onset": "along b", "lowest_plasmon_eV": 10.68, "interband_onset_eV": null, "reflectance_percent": {"450 nm": 44, "550 nm": 54, "633 nm": 61, "650 nm": 63}, "permittivity_at_633_nm": {"ε1": -7.3, "ε2": 10}, "interband_ε2": {"0.5 eV": 84, "0.75 eV": 54, "1 eV": 37, "1.25 eV": 26, "1.5 eV": 16, "2 eV": 9.9, "3 eV": 5.8, "5 eV": 6.9}, "plasmonic_quality_−ε1/ε2_at_633_nm": 0.7, "colour_CIELAB": {"L*": 79, "a*": 1, "b*": 11, "C*": 11}, "sunlight_absorbed_by_an_opaque_piece_percent": 37, "daylight_through_a_10_nm_film_percent": 42, "width_of_hyperbolic_range_eV": 0.0, "absorption_of_a_small_sphere_in_water_um2_per_um3": {"400 to 700 nm": 31, "700 to 1350 nm": 5.4}, "mean_interband_ε2_from_800_to_2500_nm": 41}, "structure": {"cell": {"a": 3.833, "b": 4.442, "c": 30.377}, "sites": [["La", "2a", 0, 0, 0], ["La", "4j", 0.5, 0, 0.3553], ["Ag", "4i", 0, 0, 0.255], ["Ag", "4j", 0.5, 0, 0.0968], ["Au", "4i", 0, 0, 0.454], ["Au", "4j", 0.5, 0, 0.1868]], "relaxed_in": "r²SCAN", "starting_structure": "a calculated one from the Alexandria database"}, "ground_state": {"method": "r²SCAN", "program": "dft", "energy_above_hull_meV_per_atom": 36, "magnetic_order": "none"}, "notes_on_the_results": {"notes": ["The free electrons' plasma energy is 3.82 eV (3.8 along a, 4.3 along b and 3.4 along c). The plasmon is given for light polarised along b, where the crystal conducts best. That polarisation's ε₁ first rises through zero at 3.19 eV, but with an ε₂ of 6.4 that is too damped to count as a plasmon. The lowest zero that is sharp, or has little loss, is the plasmon at 10.68 eV.", "Up to 8 eV, the mean ε₂ of the transitions between bands has a local peak of 7.6 at 4.4 eV. For light polarised along b, the ε₂ of the transitions between bands is already over 1 at 0.3 eV, the lowest energy that is looked at, so no onset is given. A clear window, in which it stays under 1 just above the plasmon, is looked for only where the plasmon lies under 5 eV.", "At 633 nm, depending on the polarisation, it reflects 58% along a, 61% along b and 66% along c, a contrast of 8 points.", "Between 0.5 and 5 eV, a small sphere of it in water absorbs with its most prominent peak at 2.88 eV, where its cross-section for each volume is 45 μm² per μm³ and ε is −0.82 + 5.0i for the polarisation that absorbs most. By 5 eV that cross-section has risen further, to 61. The sphere's plasmon needs ε₁ near −3.5 and a small ε₂.", "From 4.45 eV to 5.27 eV, ε₁ is negative for one polarisation and positive for another, and that is the widest of several such stretches. But to count as hyperbolic it has to be larger in size than ε₂ in both, and no such range is 0.05 eV wide. Within that stretch it comes nearest at 4.84 eV, where ε is −0.73 + 6.7i along a, 0.21 + 6.6i along b and 1.1 + 7.7i along c."]}, "run_times": {"this_property": ["r²SCAN single point with independent-particle optics (11 atoms, 256 k-points, 128-point k-mesh for the optics, 205 bands, k·p interpolation between the k-points): 5.0 min on 4 vCPUs (Intel Xeon)."]}}